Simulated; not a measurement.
{"material": "amorphous Lu₀.₈Hf₀.₂O₁.₆ on Ge", "family": "amorphous insulators on silicon, germanium and other cubic channels", "design": {"channel": "Ge", "host": "Lu", "guest": "Hf", "share": 0.2, "nitrogen": 0}, "what": "one cell of amorphous Lu₀.₈Hf₀.₂O₁.₆", "formula": "Hf8Lu32O64", "method": "Quenched from the melt with the learned potential PET-MAD, which also gave the vibrations, and relaxed with its cell in r²SCAN (our DFT code). The gap with vibrations is from one snapshot, so its difference from the gap at rest is noisy. A gap is at Γ. It passes over one filled level for every 20 anions, and up to as many empty ones that are spread over fewer than ten atoms. The optical permittivity is from r²SCAN in VASP.", "check_against_measurements": {"summary": "This method failed its check, against internal photoemission from one group on 12 channels and photoemission from seven groups on silicon. Between channels, a change in the insulator's conduction edge over the channel's valence edge was 0.68 eV off (root mean square), where 0.5 was allowed and predicting no change gives 0.70. A change of insulator was 0.69 eV off for electrons, against 0.64, and 0.87 for holes, against 0.92. Without silica, both were about twice as far off as predicting no change. Against internal photoemission, the conduction edges of insulators other than silica lay 0.5 eV too low on silicon, on average, and 0.5 eV too high on germanium. Barriers for holes were 0.7 eV too high on average, and Al₂O₃'s and HfO₂'s on silicon 0.9 to 2.3 eV too high. Nine of the alloy channels weren't compared, SiGe among them. The channel's gap, which the barrier for electrons subtracts, is unchecked, as are the density, the permittivity and the bonds.", "properties": {}}, "caveats": ["By our own rule, a cell is partly crystallised if its cations' strongest Bragg peak is over half a perfect crystal's. Glassy ones have 0.15 to 0.4 of it, and some lie between.", "The hybrid's gaps of these glasses can miss those of real films by about 2 eV either way. Silica's is 9.9 eV against a measured 8.9 (Afanas'ev and Stesmans, 2000)."], "quench_ps": 14.4, "partly_crystallised": false, "density_g_cm3": 8.904, "optical_permittivity_zz": 3.603, "gap_ev": {"r2scan": 3.833, "hse06": 4.975, "dielectric_dependent_pbe0": 5.966, "dielectric_dependent_pbe0_with_vibrations": 5.749}, "cations": {"Hf": {"anions_around": 6.375, "median_bond_angstrom": 2.112}, "Lu": {"anions_around": 6.344, "median_bond_angstrom": 2.24}}, "largest_force_left_ev_angstrom": 0.05, "structure_from_learned_potential": {"lattice_angstrom": [[11.451, 0.0, 0.0], [0.0, 11.451, 0.0], [0.0, 0.0, 11.451]], "sites_fractional": [["Hf", 0.2725, 0.8447, 0.4561], ["Lu", 0.2734, 0.5798, 0.0792], ["O", 0.1947, 0.2262, 0.7613], ["Lu", 0.711, 0.2701, 0.6015], ["O", 0.8317, 0.5734, 0.8386], ["O", 0.0537, 0.5447, 0.5355], ["O", 0.0168, 0.4021, 0.8046], ["Lu", 0.0267, 0.6958, 0.2217], ["O", 0.6423, 0.0685, 0.885], ["Lu", 0.7645, 0.9918, 0.5627], ["Hf", 0.4832, 0.0792, 0.589], ["O", 0.9143, 0.6581, 0.0738], ["Lu", 0.0225, 0.926, 0.4228], ["Lu", 0.4162, 0.376, 0.6001], ["Hf", 0.1919, 0.1394, 0.6066], ["Lu", 0.5983, 0.0243, 0.0699], ["O", 0.0129, 0.6895, 0.7295], ["O", 0.6529, 0.4093, 0.2446], ["O", 0.9203, 0.8408, 0.8936], ["O", 0.8657, 0.1629, 0.6023], ["O", 0.4376, 0.2695, 0.282], ["Lu", 0.8237, 0.0218, 0.9102], ["Lu", 0.8016, 0.735, 0.4433], ["O", 0.7001, 0.8844, 0.4162], ["Lu", 0.7803, 0.7208, 0.9462], ["O", 0.3414, 0.745, 0.6567], ["O", 0.8446, 0.5887, 0.325], ["Lu", 0.2986, 0.1427, 0.3487], ["Lu", 0.9912, 0.2166, 0.7391], ["O", 0.3303, 0.2211, 0.5321], ["O", 0.3569, 0.461, 0.4361], ["O", 0.4, 0.353, 0.9089], ["O", 0.1295, 0.8402, 0.5701], ["O", 0.4426, 0.8056, 0.4449], ["Lu", 0.298, 0.9035, 0.7532], ["O", 0.4093, 0.4569, 0.1537], ["Lu", 0.4355, 0.637, 0.5103], ["Lu", 0.6056, 0.2071, 0.349], ["O", 0.8257, 0.954, 0.7348], ["O", 0.5871, 0.9454, 0.6282], ["O", 0.4515, 0.9234, 0.1274], ["O", 0.6552, 0.8316, 0.2033], ["Lu", 0.1629, 0.4798, 0.4086], ["Lu", 0.5007, 0.1947, 0.8584], ["O", 0.1443, 0.8225, 0.319], ["O", 0.9031, 0.8498, 0.5491], ["O", 0.6477, 0.1262, 0.512], ["Lu", 0.0637, 0.7134, 0.9212], ["O", 0.8857, 0.0559, 0.3774], ["O", 0.4707, 0.0799, 0.4097], ["O", 0.1498, 0.74, 0.0856], ["O", 0.567, 0.5836, 0.386], ["O", 0.9084, 0.8235, 0.3045], ["Lu", 0.9381, 0.525, 0.6774], ["O", 0.6444, 0.0614, 0.2496], ["Lu", 0.5756, 0.8947, 0.8061], ["Lu", 0.529, 0.7501, 0.0759], ["O", 0.5313, 0.2385, 0.6761], ["O", 0.0688, 0.2688, 0.5716], ["O", 0.3143, 0.9576, 0.3193], ["Lu", 0.1718, 0.6565, 0.6317], ["O", 0.2849, 0.4945, 0.685], ["O", 0.5749, 0.3614, 0.474], ["Lu", 0.3967, 0.6357, 0.8028], ["O", 0.8788, 0.1974, 0.8831], ["O", 0.6647, 0.6016, 0.0579], ["O", 0.7996, 0.3976, 0.6972], ["O", 0.2098, 0.2118, 0.1942], ["O", 0.5153, 0.5363, 0.6629], ["Hf", 0.7844, 0.945, 0.2532], ["Lu", 0.2752, 0.8585, 0.1669], ["Lu", 0.3486, 0.284, 0.0984], ["Lu", 0.5422, 0.4593, 0.0102], ["O", 0.0645, 0.039, 0.6922], ["O", 0.6543, 0.8583, 0.9715], ["O", 0.9041, 0.3934, 0.0809], ["O", 0.1299, 0.5317, 0.2307], ["O", 0.3103, 0.9923, 0.5758], ["O", 0.804, 0.3082, 0.4328], ["O", 0.3724, 0.709, 0.18], ["O", 0.6319, 0.6996, 0.8006], ["O", 0.2529, 0.6616, 0.4593], ["Lu", 0.7247, 0.477, 0.4208], ["Hf", 0.9586, 0.2148, 0.4443], ["Hf", 0.6791, 0.5456, 0.7381], ["Lu", 0.0731, 0.3541, 0.1615], ["O", 0.2183, 0.6002, 0.8865], ["O", 0.7661, 0.5927, 0.5774], ["O", 0.0447, 0.3344, 0.3453], ["O", 0.1402, 0.8535, 0.8269], ["O", 0.4174, 0.8168, 0.8688], ["O", 0.4425, 0.6025, 0.9771], ["Lu", 0.7991, 0.5254, 0.1581], ["Hf", 0.4837, 0.4428, 0.3111], ["O", 0.1211, 0.0924, 0.4389], ["O", 0.6525, 0.4155, 0.8695], ["Hf", 0.9889, 0.8747, 0.7172], ["Lu", 0.8476, 0.382, 0.9012], ["Lu", 0.5213, 0.9175, 0.3213], ["Lu", 0.2124, 0.4008, 0.8407], ["O", 0.4248, 0.0471, 0.7705], ["O", 0.8059, 0.006, 0.094], ["O", 0.1999, 0.3983, 0.0326], ["O", 0.4919, 0.1773, 0.0447]]}, "structure_after_r2scan": {"lattice_angstrom": [[11.352, -0.075, -0.135], [-0.075, 11.435, -0.004], [-0.135, -0.004, 11.569]], "sites_fractional": [["Hf", 0.2722, 0.8442, 0.4532], ["Lu", 0.2724, 0.5805, 0.0776], ["O", 0.1989, 0.2255, 0.7601], ["Lu", 0.7116, 0.2706, 0.5997], ["O", 0.8373, 0.5749, 0.8404], ["O", 0.0533, 0.5383, 0.5366], ["O", 0.0169, 0.3977, 0.803], ["Lu", 0.0258, 0.6941, 0.2239], ["O", 0.642, 0.0751, 0.8864], ["Lu", 0.764, 0.9911, 0.5638], ["Hf", 0.4838, 0.0782, 0.5869], ["O", 0.9128, 0.6585, 0.0753], ["Lu", 0.0203, 0.9228, 0.4262], ["Lu", 0.4171, 0.376, 0.5992], ["Hf", 0.1945, 0.1389, 0.6063], ["Lu", 0.5988, 0.0323, 0.0703], ["O", 0.0131, 0.6887, 0.7262], ["O", 0.6498, 0.4133, 0.2431], ["O", 0.921, 0.8396, 0.894], ["O", 0.8671, 0.1628, 0.6016], ["O", 0.433, 0.271, 0.2824], ["Lu", 0.8233, 0.0194, 0.9144], ["Lu", 0.7944, 0.7347, 0.4413], ["O", 0.6954, 0.8857, 0.4142], ["Lu", 0.7793, 0.7196, 0.9469], ["O", 0.3456, 0.7429, 0.658], ["O", 0.8476, 0.5884, 0.3244], ["Lu", 0.294, 0.1415, 0.3479], ["Lu", 0.995, 0.2097, 0.74], ["O", 0.3321, 0.2192, 0.5303], ["O", 0.3574, 0.4614, 0.4368], ["O", 0.3978, 0.3552, 0.9096], ["O", 0.1322, 0.8375, 0.569], ["O", 0.443, 0.8065, 0.4448], ["Lu", 0.2969, 0.9007, 0.7503], ["O", 0.407, 0.4593, 0.1563], ["Lu", 0.4372, 0.6379, 0.5106], ["Lu", 0.6032, 0.2069, 0.3497], ["O", 0.8294, 0.9595, 0.7364], ["O", 0.5884, 0.9459, 0.6306], ["O", 0.447, 0.932, 0.118], ["O", 0.6503, 0.8366, 0.1985], ["Lu", 0.1623, 0.4779, 0.4097], ["Lu", 0.5, 0.1992, 0.8565], ["O", 0.14, 0.8234, 0.319], ["O", 0.8995, 0.8473, 0.5516], ["O", 0.6469, 0.1249, 0.512], ["Lu", 0.0621, 0.7096, 0.9199], ["O", 0.8844, 0.0542, 0.3804], ["O", 0.4689, 0.0795, 0.4081], ["O", 0.1477, 0.7369, 0.086], ["O", 0.571, 0.5857, 0.3901], ["O", 0.9038, 0.8218, 0.3065], ["Lu", 0.9378, 0.5224, 0.6766], ["O", 0.6443, 0.064, 0.2501], ["Lu", 0.5748, 0.8984, 0.8065], ["Lu", 0.5251, 0.7575, 0.0658], ["O", 0.5332, 0.2394, 0.6757], ["O", 0.071, 0.2659, 0.5721], ["O", 0.3139, 0.956, 0.3157], ["Lu", 0.1719, 0.6551, 0.6305], ["O", 0.2866, 0.493, 0.6866], ["O", 0.5762, 0.362, 0.4734], ["Lu", 0.4011, 0.6324, 0.8027], ["O", 0.8855, 0.1942, 0.8842], ["O", 0.6633, 0.607, 0.0595], ["O", 0.7954, 0.3966, 0.7032], ["O", 0.2069, 0.2077, 0.1904], ["O", 0.5167, 0.5359, 0.6632], ["Hf", 0.7831, 0.9466, 0.2534], ["Lu", 0.2727, 0.862, 0.1622], ["Lu", 0.3474, 0.2838, 0.0997], ["Lu", 0.5433, 0.4586, 0.016], ["O", 0.0701, 0.0342, 0.6902], ["O", 0.6615, 0.866, 0.9689], ["O", 0.9005, 0.3928, 0.0816], ["O", 0.1275, 0.5296, 0.2324], ["O", 0.3122, 0.9897, 0.5727], ["O", 0.8042, 0.3069, 0.4323], ["O", 0.3745, 0.7162, 0.1766], ["O", 0.6309, 0.6987, 0.8026], ["O", 0.2516, 0.6604, 0.4587], ["Lu", 0.7296, 0.4765, 0.4208], ["Hf", 0.9586, 0.2126, 0.4448], ["Hf", 0.6804, 0.5443, 0.7411], ["Lu", 0.0713, 0.3521, 0.1615], ["O", 0.2178, 0.5988, 0.8857], ["O", 0.7681, 0.5894, 0.5787], ["O", 0.0477, 0.3284, 0.3444], ["O", 0.1416, 0.8519, 0.8288], ["O", 0.4195, 0.8164, 0.8709], ["O", 0.4408, 0.601, 0.979], ["Lu", 0.7981, 0.5258, 0.158], ["Hf", 0.4836, 0.4443, 0.3129], ["O", 0.1212, 0.0903, 0.4396], ["O", 0.6529, 0.4181, 0.8749], ["Hf", 0.9878, 0.8735, 0.7194], ["Lu", 0.8498, 0.3782, 0.9011], ["Lu", 0.5181, 0.9166, 0.3175], ["Lu", 0.2135, 0.4008, 0.8411], ["O", 0.4244, 0.0472, 0.7683], ["O", 0.8093, 0.0127, 0.0989], ["O", 0.197, 0.3983, 0.0333], ["O", 0.4997, 0.1903, 0.0448]]}, "run_times": ["r²SCAN and HSE06 on the channel's crystal in our DFT code (8 atoms): 44 s on 16 vCPUs (Intel Xeon).", "melt, quench and vibrations of the glass with PET-MAD, 6 runs (104 atoms): 2,492 to 2,646 s each on 4 vCPUs (AMD EPYC).", "r²SCAN relaxation of the glass in our DFT code, 6 runs (104 atoms): 141 to 782 s each on 16 vCPUs (AMD EPYC, Intel Xeon).", "levels of the glass in our DFT code, once with HSE06 and twice with dielectric-dependent PBE0, 6 runs (104 atoms): 577 to 1,160 s each on 16 vCPUs (AMD EPYC, Intel Xeon).", "melt and quench of the insulator on the channel with PET-MAD, 10 runs (221 atoms): 728 to 1,458 s each on 16 vCPUs (AMD EPYC, Intel Xeon).", "r²SCAN relaxation of the stack in our DFT code, 10 runs (221 atoms): 308 to 902 s each on 16 vCPUs (AMD EPYC, Intel Xeon)."]}